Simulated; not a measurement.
{"material": "ZrNi₂Ga on SiGe(001)", "family": "metallic compounds on silicon and germanium", "design": {"semiconductor": "SiGe", "face": "(001)", "contact": "ZrNi2Ga"}, "name": "ZrNi₂Ga on SiGe(001)", "semiconductor": "SiGe", "semiconductor_face": "(001)", "contact": "ZrNi2Ga", "contact_structure": "relaxed from COD 1522464", "contact_space_group": "Fm-3m", "spin": "none, so any magnetic order is left out", "terminating_element": null, "segregated_element": null, "method": "Periodic cells of alternating semiconductor and contact, each with two interfaces and its own orientation of the contact, which takes the strain. The learned potential PET-MAD chose each cell's endings and arrangement. Our DFT code then relaxed all but the semiconductor's middle in r²SCAN (PAW, 480 eV). A barrier joins r²SCAN's Fermi level to the bulk's HSE06 band edges through the electrostatic potential in that middle, with spin–orbit coupling in the valence edge. It and the interface energy are means of the cell's two interfaces. The interface energy is against the bulk semiconductor and the strained contact, whose strain energy is the learned potential's, at the chemical potentials given, which are in the middle of any range that is left free, and against the pure element for any added atoms. That with no reservoir has each cell at the potentials that favour it least, of those that the two crystals allow. A relaxation has settled once its forces are under 0.12 eV/Å and the next step promises under 0.03 eV, or once they are under 0.35 eV/Å and two steps have gained under 0.03 eV.", "check_against_measurements": {"summary": "This method failed its comparison with measurements on such contacts. Against published barriers of 12 compound contacts on Si and Ge, half of them sputtered nitrides and most with one reading, it was 0.30 eV off (root mean square). The difference between two contacts was 0.36 eV off, which is worse than the 0.26 eV of predicting none, and had the right sign in only 7 of 18 pairs that differ by 0.2 eV or more. Three of the nitrides, including the worst miss, had an amorphous layer at the interface, which the calculation lacks, but it fails without them too. SiGe and interface energies are unchecked. So these values are this method's, and aren't known to be a real contact's.", "properties": {}}, "notes": ["every interface is clean and at 0 K; the search lets the outer 3 to 4 Å of each crystal mix, which for a reactive metal can take up most or all of the contact, as that may be only 11 Å thick", "the search is short and can miss the lowest arrangement, and the barriers have no image lowering or band bending", "the k-mesh is shifted to leave out the zone's centre, so states at a band's very edge aren't sampled; a negative barrier means that the Fermi level lies in the band, and its size is rough", "VASP supplied the band edges' small steps from the k-mesh to the true extrema, and the spin–orbit shift", "SiGe is an ordered crystal, which stands for the alloy with equal parts"], "caution": "Some of these results are doubtful; see the notes after them.", "electron_barrier_eV": 0.6, "hole_barrier_eV": 0.43, "hse06_band_gap_eV": 1.03, "interface_energy_J_per_m2": 0.43, "interface_energy_with_no_reservoir_J_per_m2": 0.89, "values_are": "means over the cells", "cells_without_a_result": 0, "barrier_standard_error_eV": 0.14, "barrier_standard_error_is": "from the 0.14 eV by which such a contact's cells usually scatter", "chemical_potentials_against_the_elements_eV": {"Si": 0.01, "Ge": 0.01, "Zr": -0.73, "Ni": -0.36, "Ga": -0.73}, "cells": [{"contact_face": "(100)", "contact_strains_percent": [2.2, 2.2], "area_angstrom2": 76.9, "formula": "Ga16Ge44Ni40Si50Zr18", "electron_barrier_eV": 0.6, "hole_barrier_eV": 0.43, "interface_energy_J_per_m2": 0.43, "rough_electron_barriers_at_the_semiconductors_upper_and_lower_faces_from_the_field_in_its_middle_eV": [0.55, 0.66], "k_mesh": [4, 4, 1], "largest_force_eV_per_angstrom": 0.071, "relaxation_settled": true, "thickest_mixed_layer_angstrom": 3.5, "contact_atoms": 74, "contact_atoms_over_3.6_angstrom_from_the_semiconductors": 35, "structure_from_the_learned_potential": {"lattice_angstrom": [[3.921, 7.841, 0.0], [-7.841, 3.921, 0.0], [-1.878, -0.049, 38.191]], "species": ["Ni", "Ni", "Ni", "Ni", "Ni", "Ni", "Ni", "Ni", "Ga", "Ga", "Ga", "Zr", "Ga", "Zr", "Zr", "Zr", "Ni", "Ni", "Si", "Ni", "Si", "Si", "Ni", "Ge", "Si", "Si", "Ni", "Ni", "Ge", "Ni", "Ni", "Ge", "Zr", "Ge", "Si", "Si", "Si", "Si", "Si", "Ge", "Ge", "Ge", "Ge", "Ge", "Si", "Si", "Si", "Si", "Si", "Ge", "Ge", "Ge", "Ge", "Ge", "Si", "Si", "Si", "Si", "Si", "Ge", "Ge", "Ge", "Ge", "Ge", "Si", "Si", "Si", "Si", "Si", "Ge", "Ge", "Ge", "Ge", "Ge", "Si", "Si", "Si", "Si", "Si", "Ge", "Ge", "Ge", "Ge", "Ge", "Si", "Si", "Si", "Si", "Si", "Ge", "Ge", "Ge", "Ge", "Ge", "Si", "Si", "Si", "Si", "Si", "Ge", "Ge", "Ge", "Ge", "Ge", "Si", "Si", "Si", "Si", "Si", "Ge", "Ge", "Ni", "Si", "Ge", "Zr", "Si", "Ge", "Ge", "Ni", "Ni", "Si", "Ni", "Si", "Ni", "Ni", "Ni", "Ni", "Zr", "Zr", "Si", "Ga", "Ga", "Zr", "Ga", "Zr", "Ga", "Ni", "Ni", "Ni", "Ni", "Ni", "Ni", "Ni", "Ni", "Ga", "Ga", "Ga", "Ga", "Zr", "Zr", "Zr", "Zr", "Ni", "Ni", "Ni", "Ni", "Ni", "Ni", "Ni", "Ni", "Ga", "Ga", "Ga", "Ga", "Zr", "Zr", "Zr", "Zr"], "cartesian_positions_angstrom": [[-1.724, 6.839, -15.65], [-2.757, 9.412, -15.659], [-0.706, 3.645, -15.461], [-7.508, 4.624, -15.381], [1.595, 7.522, -15.376], [2.337, 4.852, -15.478], [-3.436, 3.034, -15.175], [-4.676, 5.621, -15.246], [-3.742, 7.622, -14.23], [0.542, 5.808, -14.07], [-1.805, 1.643, -13.948], [-0.826, 8.696, -13.969], [-5.441, 3.802, -13.805], [-2.314, 4.974, -13.828], [0.95, 2.592, -13.605], [-4.237, 10.557, -13.625], [-3.566, 2.809, -12.592], [-4.458, 6.002, -12.444], [-5.412, 8.343, -12.215], [0.079, 4.623, -12.042], [-2.621, 7.937, -12.018], [-0.403, 6.867, -11.902], [-1.925, 10.264, -11.58], [-0.883, 0.551, -11.568], [-1.703, 3.376, -11.54], [-6.197, 4.792, -11.426], [-2.212, 5.691, -11.138], [1.739, 6.394, -11.177], [0.112, 9.054, -10.834], [-3.954, 9.146, -10.585], [0.034, 2.425, -10.46], [-4.09, 6.823, -10.19], [-4.02, 3.945, -10.008], [0.168, 4.95, -9.785], [-2.204, 9.756, -9.291], [-1.832, 2.029, -9.209], [-6.105, 5.914, -9.024], [2.386, 5.877, -9.024], [-1.91, 5.84, -8.891], [-5.928, 3.861, -7.697], [2.013, 7.887, -7.729], [-1.901, 7.913, -7.68], [-2.067, 3.855, -7.555], [-5.861, 7.854, -7.554], [0.057, 7.855, -6.29], [-4.015, 3.903, -6.218], [-3.859, 7.839, -6.242], [-0.023, 0.01, -6.261], [-0.026, 3.921, -6.233], [-3.921, 1.96, -4.852], [-3.921, 5.881, -4.852], [-3.921, 9.802, -4.852], [0.0, 1.96, -4.852], [0.0, 5.881, -4.852], [1.96, 5.881, -3.465], [-1.96, 1.96, -3.465], [-1.96, 5.881, -3.465], [-1.96, 9.802, -3.465], [-5.881, 5.881, -3.465], [1.96, 7.841, -2.079], [-1.96, 3.921, -2.079], [-1.96, 7.841, -2.079], [-5.881, 3.921, -2.079], [1.96, 3.921, -2.079], [-3.921, 7.841, -0.693], [0.0, 0.0, -0.693], [0.0, 3.921, -0.693], [0.0, 7.841, -0.693], [-3.921, 3.921, -0.693], [-3.921, 9.802, 0.693], [0.0, 1.96, 0.693], [0.0, 5.881, 0.693], [-3.921, 1.96, 0.693], [-3.921, 5.881, 0.693], [-1.96, 5.881, 2.079], [-1.96, 9.802, 2.079], [-5.881, 5.881, 2.079], [1.96, 5.881, 2.079], [-1.96, 1.96, 2.079], [-1.96, 7.841, 3.465], [-5.881, 3.921, 3.465], [1.96, 3.921, 3.465], [1.96, 7.841, 3.465], [-1.96, 3.921, 3.465], [0.0, 3.921, 4.852], [0.0, 7.841, 4.852], [-3.921, 3.921, 4.852], [-3.921, 7.841, 4.852], [0.0, 0.0, 4.852], [0.066, 5.861, 6.26], [-3.957, 1.965, 6.212], [-3.902, 5.883, 6.252], [-3.968, 9.808, 6.244], [-0.007, 1.961, 6.246], [-2.006, 9.89, 7.581], [-1.899, 5.807, 7.611], [-2.011, 1.934, 7.594], [-5.88, 5.938, 7.646], [1.986, 5.835, 7.756], [-1.927, 7.874, 8.808], [-5.915, 3.987, 9.014], [-1.987, 3.822, 9.028], [1.965, 7.866, 9.069], [-5.867, 7.809, 9.218], [-3.699, 7.463, 10.3], [-0.131, 7.964, 10.342], [0.032, 0.728, 10.341], [-3.98, 3.917, 10.431], [-0.216, 3.104, 10.562], [-0.616, 5.791, 11.181], [-4.179, 9.44, 11.518], [1.295, 4.463, 11.616], [-3.002, 5.532, 11.915], [-3.937, 2.069, 11.952], [2.004, 7.567, 12.193], [-1.512, 2.535, 12.555], [-5.779, 6.389, 12.578], [-7.019, 4.039, 12.627], [-0.586, 7.796, 12.757], [-4.696, 4.18, 12.904], [-2.797, 7.819, 12.789], [-2.059, 9.853, 13.311], [0.356, 5.814, 13.493], [0.191, 3.598, 13.788], [-2.365, 4.175, 13.852], [-3.81, 6.266, 13.948], [-0.798, 1.129, 14.185], [-4.991, 8.743, 14.166], [-3.573, 1.922, 14.893], [-6.107, 6.364, 15.096], [1.649, 7.147, 15.317], [-4.203, 4.626, 15.586], [-6.995, 3.571, 15.442], [-2.383, 8.638, 15.414], [-1.357, 5.888, 15.62], [-0.88, 2.987, 15.77], [1.114, 4.43, 16.201], [-4.229, 7.105, 16.294], [-1.39, 0.926, 16.919], [-0.34, 8.067, 16.71], [-4.548, 9.638, 16.73], [-5.096, 2.751, 17.022], [-2.622, 3.726, 17.178], [-6.596, 5.688, 17.159], [-5.49, 7.754, 18.271], [-1.606, 5.721, 18.453], [-7.46, 3.609, 18.338], [-3.354, 1.7, 18.422], [-2.516, 8.59, 18.217], [1.293, 6.603, 18.166], [-4.499, 4.923, 18.468], [-0.528, 2.98, 18.579], [-4.563, 9.576, 19.774], [-0.568, 7.612, 19.87], [-6.664, 5.409, 19.88], [-2.725, 3.646, 19.894], [-5.413, 2.744, 19.755], [-1.47, 0.701, 19.792], [-3.409, 6.841, 19.884], [0.418, 4.976, 19.915], [-4.552, 4.684, 21.38], [-0.607, 2.653, 21.486], [-2.465, 8.663, 21.268], [1.449, 6.697, 21.283], [-1.619, 5.63, 21.326], [-5.627, 7.475, 21.112], [-3.535, 1.709, 21.365], [-7.406, 3.576, 21.418]]}, "structure_relaxed_in_r2scan": {"lattice_angstrom": [[3.921, 7.841, 0.0], [-7.841, 3.921, 0.0], [-1.922, -0.054, 38.156]], "species": ["Ni", "Ni", "Ni", "Ni", "Ni", "Ni", "Ni", "Ni", "Ga", "Ga", "Ga", "Zr", "Ga", "Zr", "Zr", "Zr", "Ni", "Ni", "Si", "Ni", "Si", "Si", "Ni", "Ge", "Si", "Si", "Ni", "Ni", "Ge", "Ni", "Ni", "Ge", "Zr", "Ge", "Si", "Si", "Si", "Si", "Si", "Ge", "Ge", "Ge", "Ge", "Ge", "Si", "Si", "Si", "Si", "Si", "Ge", "Ge", "Ge", "Ge", "Ge", "Si", "Si", "Si", "Si", "Si", "Ge", "Ge", "Ge", "Ge", "Ge", "Si", "Si", "Si", "Si", "Si", "Ge", "Ge", "Ge", "Ge", "Ge", "Si", "Si", "Si", "Si", "Si", "Ge", "Ge", "Ge", "Ge", "Ge", "Si", "Si", "Si", "Si", "Si", "Ge", "Ge", "Ge", "Ge", "Ge", "Si", "Si", "Si", "Si", "Si", "Ge", "Ge", "Ge", "Ge", "Ge", "Si", "Si", "Si", "Si", "Si", "Ge", "Ge", "Ni", "Si", "Ge", "Zr", "Si", "Ge", "Ge", "Ni", "Ni", "Si", "Ni", "Si", "Ni", "Ni", "Ni", "Ni", "Zr", "Zr", "Si", "Ga", "Ga", "Zr", "Ga", "Zr", "Ga", "Ni", "Ni", "Ni", "Ni", "Ni", "Ni", "Ni", "Ni", "Ga", "Ga", "Ga", "Ga", "Zr", "Zr", "Zr", "Zr", "Ni", "Ni", "Ni", "Ni", "Ni", "Ni", "Ni", "Ni", "Ga", "Ga", "Ga", "Ga", "Zr", "Zr", "Zr", "Zr"], "cartesian_positions_angstrom": [[-1.684, 6.887, -15.617], [-2.682, 9.429, -15.601], [-0.691, 3.607, -15.433], [-7.473, 4.55, -15.366], [1.593, 7.523, -15.371], [2.326, 4.825, -15.359], [-3.422, 2.964, -15.195], [-4.638, 5.599, -15.239], [-3.701, 7.591, -14.189], [0.47, 5.846, -14.088], [-1.763, 1.63, -13.974], [-0.79, 8.69, -13.922], [-5.45, 3.747, -13.847], [-2.3, 4.951, -13.823], [1.039, 2.617, -13.669], [-4.26, 10.532, -13.583], [-3.562, 2.847, -12.586], [-4.468, 5.865, -12.49], [-5.421, 8.35, -12.234], [0.063, 4.616, -12.083], [-2.593, 7.932, -11.974], [-0.383, 6.87, -11.903], [-1.923, 10.258, -11.547], [-0.914, 0.592, -11.625], [-1.731, 3.426, -11.47], [-6.239, 4.763, -11.438], [-2.212, 5.742, -11.131], [1.73, 6.375, -11.166], [0.085, 9.092, -10.799], [-3.962, 9.11, -10.596], [0.023, 2.421, -10.464], [-4.15, 6.765, -10.272], [-4.022, 3.942, -9.976], [0.181, 4.96, -9.819], [-2.271, 9.764, -9.26], [-1.838, 2.044, -9.19], [-6.131, 5.946, -9.012], [2.412, 5.88, -9.018], [-1.884, 5.828, -8.894], [-5.937, 3.876, -7.693], [2.001, 7.888, -7.723], [-1.913, 7.911, -7.683], [-2.061, 3.852, -7.538], [-5.857, 7.863, -7.55], [0.041, 7.853, -6.282], [-4.011, 3.903, -6.215], [-3.861, 7.84, -6.229], [-0.03, 0.015, -6.252], [-0.019, 3.924, -6.218], [-3.921, 1.96, -4.852], [-3.921, 5.881, -4.852], [-3.921, 9.802, -4.852], [0.0, 1.96, -4.852], [0.0, 5.881, -4.852], [1.96, 5.881, -3.465], [-1.96, 1.96, -3.465], [-1.96, 5.881, -3.465], [-1.96, 9.802, -3.465], [-5.881, 5.881, -3.465], [1.96, 7.841, -2.079], [-1.96, 3.921, -2.079], [-1.96, 7.841, -2.079], [-5.881, 3.921, -2.079], [1.96, 3.921, -2.079], [-3.921, 7.841, -0.693], [0.0, 0.0, -0.693], [0.0, 3.921, -0.693], [0.0, 7.841, -0.693], [-3.921, 3.921, -0.693], [-3.921, 9.802, 0.693], [0.0, 1.96, 0.693], [0.0, 5.881, 0.693], [-3.921, 1.96, 0.693], [-3.921, 5.881, 0.693], [-1.96, 5.881, 2.079], [-1.96, 9.802, 2.079], [-5.881, 5.881, 2.079], [1.96, 5.881, 2.079], [-1.96, 1.96, 2.079], [-1.96, 7.841, 3.465], [-5.881, 3.921, 3.465], [1.96, 3.921, 3.465], [1.96, 7.841, 3.465], [-1.96, 3.921, 3.465], [0.0, 3.921, 4.852], [0.0, 7.841, 4.852], [-3.921, 3.921, 4.852], [-3.921, 7.841, 4.852], [0.0, 0.0, 4.852], [0.06, 5.865, 6.254], [-3.95, 1.964, 6.217], [-3.908, 5.885, 6.248], [-3.974, 9.807, 6.239], [-0.008, 1.959, 6.243], [-2.007, 9.864, 7.569], [-1.902, 5.814, 7.598], [-2.003, 1.94, 7.599], [-5.884, 5.922, 7.635], [1.98, 5.838, 7.751], [-1.938, 7.86, 8.816], [-5.899, 3.961, 8.997], [-1.961, 3.842, 9.032], [1.968, 7.87, 9.074], [-5.868, 7.792, 9.194], [-3.728, 7.471, 10.293], [-0.138, 7.951, 10.337], [0.063, 0.726, 10.308], [-3.967, 3.885, 10.402], [-0.195, 3.08, 10.554], [-0.649, 5.791, 11.218], [-4.169, 9.391, 11.606], [1.282, 4.461, 11.61], [-3.07, 5.579, 11.851], [-3.928, 2.103, 11.981], [2.026, 7.591, 12.151], [-1.505, 2.504, 12.573], [-5.812, 6.412, 12.602], [-7.048, 3.977, 12.642], [-0.566, 7.809, 12.658], [-4.754, 4.213, 12.897], [-2.744, 7.804, 12.902], [-2.053, 9.844, 13.35], [0.419, 5.871, 13.483], [0.184, 3.633, 13.783], [-2.416, 4.158, 13.782], [-3.832, 6.241, 13.955], [-0.77, 1.112, 14.204], [-4.978, 8.751, 14.197], [-3.57, 1.886, 14.861], [-6.104, 6.366, 15.095], [1.672, 7.164, 15.334], [-4.169, 4.624, 15.591], [-6.937, 3.572, 15.465], [-2.392, 8.642, 15.468], [-1.325, 5.866, 15.536], [-0.903, 2.982, 15.746], [1.1, 4.438, 16.198], [-4.228, 7.091, 16.329], [-1.273, 0.9, 16.931], [-0.369, 8.037, 16.713], [-4.547, 9.644, 16.757], [-5.068, 2.768, 17.025], [-2.618, 3.78, 17.184], [-6.59, 5.739, 17.172], [-5.501, 7.771, 18.292], [-1.63, 5.769, 18.417], [-7.391, 3.589, 18.343], [-3.331, 1.697, 18.382], [-2.508, 8.636, 18.252], [1.308, 6.635, 18.164], [-4.505, 4.945, 18.48], [-0.546, 3.031, 18.56], [-4.576, 9.551, 19.769], [-0.568, 7.589, 19.852], [-6.677, 5.462, 19.873], [-2.748, 3.619, 19.877], [-5.386, 2.738, 19.778], [-1.441, 0.715, 19.732], [-3.444, 6.887, 19.864], [0.414, 5.004, 19.873], [-4.562, 4.689, 21.37], [-0.635, 2.649, 21.451], [-2.437, 8.676, 21.286], [1.444, 6.659, 21.291], [-1.643, 5.604, 21.285], [-5.672, 7.488, 21.133], [-3.504, 1.665, 21.308], [-7.422, 3.573, 21.359]]}}], "notes_on_the_results": {"notes": ["in its cell the two crystals have mixed, so the interface isn't abrupt: the barrier there is that of the mixed layer found, and not of the contact's own crystal and face, and the interface energy includes the heat of that reaction, as far as this thin cell and short search let it go", "the search could add or remove atoms at the chemical potentials given, as if from a reservoir, and the interface energy includes what that gained; had the two crystals been their only source, with pure elements left over, the same cells would give 0.89 J/m², or less if those elements reacted in turn"]}, "run_times": ["structure search with the learned potential PET-MAD (168 atoms): 978 s on 16 vCPUs (AMD EPYC).", "r²SCAN relaxation in our DFT code (168 atoms): 286 s on 16 vCPUs (Intel Xeon).", "r²SCAN single point in our DFT code (168 atoms): 523 s on 60 vCPUs (AMD EPYC)."]}